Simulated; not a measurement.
{"property": "hyperfine couplings of a paramagnetic defect, as ESR and ENDOR would see them", "host": "monoclinic ZrO₂", "formula": "ZrO2", "defect": "Tc on a site of Zr", "symbol": "Tc_Zr", "charge": -1, "spin_S": "1", "method": "Every coupling is calculated by DFT, and not measured, in the plane-wave PAW program VASP 6.6.1 (a patched build), with the tensors as in Szász, Hornos, Marsman and Gali (Phys. Rev. B 88, 075202). Each is under its method's name: the screened hybrid HSE06; DD-PBE0, an unscreened hybrid with a share of 1/ε∞ = 0.206 of exact exchange (with ε∞ from r²SCAN in our DFT code); the meta-GGA r²SCAN; or the GGA PBEsol. With less exact exchange a trapped carrier tends to spread further. The cell has 144 sites, on r²SCAN's lattice from our DFT code, with the Γ point alone, a cutoff of 400 eV and the PAW files O, Tc_sv_GW and Zr_sv_GW. The starting structure and the spin came from an earlier search over sites, shapes and spins, in r²SCAN and HSE06 in our DFT code. HSE06 relaxed it at that spin, aiming at forces under 0.05 eV/Å. Each method was then made self-consistent at that one structure and spin, from HSE06's orbitals. The contact term includes VASP's perturbative term for the core's polarisation at O and Tc, which VASP finds with a GGA's potential in every method. It leaves out the frozen core's polarisation at Zr. No zero-field splitting is given, since this method can't give one for spins on heavier atoms or on separate anions. The calculation is scalar-relativistic, with no spin–orbit coupling, and so has no g shift and no orbital term. It has no vibrations either. Nuclear spins, moments and abundances are from EasySpin's table, after Stone (IAEA INDC(NDS)-0658 and 0650).", "lab_check": "For transition-metal guests' own nuclei, the method missed its check against 28 measured couplings: HSE06's median error in a coupling's size was 39%, with 8 within 30%. DD-PBE0's was 39%, r²SCAN's 51% and PBEsol's 48%. Even the 16 d³ and d⁵ ions of V to Fe, which have little orbital moment, were all too small in size in HSE06, by 30 to 57%. The 5 d⁷ and d⁸ ions of Co, Ni and Cu, whose orbital term is left out, were all too large, by 15 to 216%. For nuclei other than transition-metal guests' own, the method passed its check against 73 measured couplings of 45 centres: HSE06's median error in a coupling's size was 7%, with 65 within 30%. DD-PBE0's was 7%, r²SCAN's 10% and PBEsol's 19%. HSE06's median error in 16 measured quadrupole couplings' sizes was 8%, and 58 of 71 centres had the point group of their source's model. Signs weren't checked, and many of the measured values were read from abstracts or from others' tables. Another 8 measured centres have no finished calculation.", "known_error": "In tests in HSE06 on a few centres, the largest coupling of the atom with the most spin changed by up to 7% in a cell twice as large (5 centres, in SiC, AlN, Si₃N₄ and HfO₂), by up to 3% with a higher cutoff and finer grids (9 centres), and by under 1% when relaxed further (10). In the first two of those tests, weaker couplings changed by up to 11% and 6%. All of those were at the Γ point. For five more centres in smaller cells of InGaZnO₄, In₂O₃ and ZnO, three of them at a mean-value point, the higher cutoff and finer grids changed none by over 4%. In narrower gaps the spin reaches further, and the errors are larger: for Se⁺ in Si, in PBEsol, 512 sites on a mesh changed the nearest Si's coupling by about 20%, and a weaker one by over a factor of two. Each PAW file was tested on a few small radicals or free ions, against all-electron X2C in PySCF in the same functional, with the coupling's operator by our own code. Each isotope below has VASP's error in a for the worst test with s-like spin, and for the worst with pure p or d spin, whose a comes from polarisation alone, where there was such a test. Those errors are percentages of the all-electron HSE06 value, and a positive one lies on the side away from zero. With p or d spin, much of r²SCAN's and PBEsol's difference from HSE06 in a is this error in the core's treatment, so b and the atoms' spins compare the functionals more fairly. The field gradients weren't tested in that way. Quadrupole couplings of B, Zn, Ga, Ge and In may be somewhat off. Searching 47 defects again, with three times the random moves, found a state that was over 0.1 eV lower at 5 of their 154 stable charges (3%), all in oxides.", "definitions": "Couplings are for H = S·A·I, with the state's whole spin S, and include the sign of the isotope's magnetic moment. The isotropic part a is the contact term. The axial part b is half of the dipolar principal value of largest size, so an axial tensor has a + 2b along its axis and a − b across it. At g = 2, 28.0 MHz splits a line by 1 mT. Vzz is the electric field gradient's principal value of largest size, and η is |Vxx − Vyy|/|Vzz|. In the methods other than HSE06, b and Vzz are from the principal values whose axes lie nearest to HSE06's. An atom's spin is the net spin, in electrons, of all the space that is nearer to it than to any other atom, so a vacancy's is shared among its neighbours. The parts by angular momentum are those within its PAW sphere, which misses much of a diffuse orbital and can take in some of a neighbour's. Places are in Å from the defect's middle. They and the axes are in the Cartesian frame of the primitive cell below. A small v is a vacancy.", "notes": ["Spin lies in the d shell of Tc. Except in high-spin d⁵ and octahedral d³, the missing orbital term can change its couplings by up to a factor of three, or even their sign.", "A small a of Zr is rough, and wasn't used in finding the point group. The couplings were calculated with VASP's fine grid doubled. "], "structure_in_HSE06": {"in_words": "One Tc lies on a 7-fold site of Zr, with 6 O at 2.00 to 2.22 Å.", "atoms_as_element_x_y_z_spin": ["Tc 0.00 0.00 0.00 1.70", "O -0.71 -0.75 -1.71 0.07", "O -1.71 1.07 -0.12 0.04", "O -1.10 -1.53 0.94 0.03", "O 1.14 1.49 -1.05 0.02", "O 1.67 -1.21 -0.81 0.03", "O 0.73 1.34 1.61 0.04", "O 1.33 -1.27 1.99 0.04"]}, "spin_on_all_atoms_by_element": {"HSE06": {"O": 0.27, "Tc": 1.7, "Zr": 0.02}, "DD-PBE0": {"O": 0.28, "Tc": 1.69, "Zr": 0.03}, "r²SCAN": {"O": 0.3, "Tc": 1.68, "Zr": 0.02}, "PBEsol": {"O": 0.34, "Tc": 1.62, "Zr": 0.03}}, "isotopes": {"⁹⁹Tc": {"I": "9/2", "γ/2π_MHz/T": 9.629, "Q_barn": -0.129, "natural_abundance_percent": 0.0, "tests_on_radicals": {"with pure d spin": {"all_electron_a_in_HSE06_MHz": -621, "VASP's_error_percent": {"HSE06": 1, "r²SCAN": 2, "PBEsol": 0}}}}, "¹⁷O": {"I": "5/2", "γ/2π_MHz/T": -5.774, "Q_barn": -0.0256, "natural_abundance_percent": 0.038, "tests_on_radicals": {"with s-like spin": {"all_electron_a_in_HSE06_MHz": -275, "VASP's_error_percent": {"HSE06": 3, "r²SCAN": 15, "PBEsol": 6}}, "with pure p spin": {"all_electron_a_in_HSE06_MHz": -58.8, "VASP's_error_percent": {"HSE06": 5, "r²SCAN": 69, "PBEsol": 19}}, "VASP's_error_in_b_in_HSE06_percent": 2}}, "⁹¹Zr": {"I": "5/2", "γ/2π_MHz/T": -3.975, "Q_barn": -0.176, "natural_abundance_percent": 11.22, "tests_on_radicals": {"with pure d spin": {"all_electron_a_in_HSE06_MHz": 241, "VASP's_error_percent": {"HSE06": 16, "r²SCAN": 58}}, "with s-like spin": {"all_electron_a_in_HSE06_MHz": -255, "VASP's_error_percent": {"HSE06": -12, "r²SCAN": -9, "PBEsol": -10}}, "VASP's_error_in_b_in_HSE06_percent": 0}}}, "about_the_shells": "No symmetry was imposed on the runs. The approximate point group has those of the crystal's operations that keep the nearby atoms within 0.07 Å (0.2 Å in a flexible network, if its bonds match), and the main spins and their couplings within 15%, in HSE06 or on a mesh if one was run. Spins and tensors are averaged over it, since the supercell and its k-point often have less symmetry than the defect. Where they split like nuclei by more than that, the group found is too low. A shell is the nuclei of one element that lie about as far from the defect's middle and whose principal values match within about 5% of the largest, by symmetry or by chance. Its values are their mean, and its place, neighbours and axis are those of one of them. Only the defect's own atoms, those with the most spin and the most strongly coupled are given, and none that lies nearly as close to the defect's image in the next cell. The values are for one frozen structure, whose spin can be gathered on fewer atoms than ESR finds. A real centre that hops or tunnels between like distortions shows their average, and one on another of the host's sites may differ.", "approximate_point_group": "C1", "shells": [{"nucleus": "⁹⁹Tc", "count": 1, "role": "the defect's own and the one with the most spin in HSE06", "place_Å": "0.00 0.00 0.00", "neighbours": "6 O at 2.00 to 2.22 Å", "spin_on_each_atom": {"HSE06": 1.702, "DD-PBE0": 1.691, "r²SCAN": 1.682, "PBEsol": 1.624}, "spin_in_its_sphere_in_HSE06": {"s": 0.007, "p": 0.005, "d": 1.574, "f": 0.001}, "isotropic_a_MHz": {"HSE06": -350, "DD-PBE0": -347, "r²SCAN": -357, "PBEsol": -230}, "core's_part_of_a_in_HSE06_MHz": -78.3, "axial_b_MHz": {"HSE06": 76.5, "DD-PBE0": 76.0, "r²SCAN": 68.2, "PBEsol": 71.5}, "principal_values_in_HSE06_MHz": [-461, -391, -197], "axis_of_b_in_HSE06": "-0.02 0.04 1.00", "quadrupole_coupling_eQVzz/h_MHz": {"HSE06": -56.5, "DD-PBE0": -55.8, "r²SCAN": -52.8, "PBEsol": -49.1}, "η_in_HSE06": 0.3}, {"nucleus": "¹⁷O", "count": 1, "place_Å": "1.33 -1.27 1.99", "from_the_nearest_atom_with_the_most_spin_Å": 2.71, "neighbours": "3 Zr at 2.09 to 2.16 Å", "spin_on_each_atom": {"HSE06": 0.04, "DD-PBE0": 0.04, "r²SCAN": 0.042, "PBEsol": 0.048}, "spin_in_its_sphere_in_HSE06": {"s": 0.003, "p": 0.024}, "isotropic_a_MHz": {"HSE06": -13.1, "DD-PBE0": -13.1, "r²SCAN": -14.6, "PBEsol": -13.5}, "core's_part_of_a_in_HSE06_MHz": 1.87, "axial_b_MHz": {"HSE06": -2.6, "DD-PBE0": -2.64, "r²SCAN": -2.81, "PBEsol": -2.91}, "principal_values_in_HSE06_MHz": [-18.3, -10.7, -10.2], "axis_of_b_in_HSE06": "0.48 -0.53 0.70", "quadrupole_coupling_eQVzz/h_MHz": {"HSE06": 1.53, "DD-PBE0": 1.48, "r²SCAN": 1.39, "PBEsol": 1.13}, "η_in_HSE06": 0.48}, {"nucleus": "¹⁷O", "count": 1, "place_Å": "1.67 -1.21 -0.81", "from_the_nearest_atom_with_the_most_spin_Å": 2.22, "neighbours": "3 Zr at 2.13 to 2.25 Å and 1 Tc at 2.22 Å", "spin_on_each_atom": {"HSE06": 0.027, "DD-PBE0": 0.028, "r²SCAN": 0.028, "PBEsol": 0.032}, "spin_in_its_sphere_in_HSE06": {"s": 0.001, "p": 0.01}, "isotropic_a_MHz": {"HSE06": -5.77, "DD-PBE0": -5.82, "r²SCAN": -7.19, "PBEsol": -5.68}, "core's_part_of_a_in_HSE06_MHz": 0.88, "axial_b_MHz": {"HSE06": -1.92, "DD-PBE0": -1.94, "r²SCAN": -2.07, "PBEsol": -2.08}, "principal_values_in_HSE06_MHz": [-9.61, -4.34, -3.37], "axis_of_b_in_HSE06": "0.81 -0.47 0.35", "quadrupole_coupling_eQVzz/h_MHz": {"HSE06": -1.47, "DD-PBE0": -1.51, "r²SCAN": -1.64, "PBEsol": -1.79}, "η_in_HSE06": 0.62}, {"nucleus": "¹⁷O", "count": 1, "place_Å": "-0.71 -0.75 -1.71", "from_the_nearest_atom_with_the_most_spin_Å": 2.0, "neighbours": "1 Tc at 2.00 Å and 2 Zr at 2.06 to 2.10 Å", "spin_on_each_atom": {"HSE06": 0.068, "DD-PBE0": 0.069, "r²SCAN": 0.075, "PBEsol": 0.081}, "spin_in_its_sphere_in_HSE06": {"p": 0.03}, "isotropic_a_MHz": {"HSE06": -1.21, "DD-PBE0": -1.2, "r²SCAN": -4.86, "PBEsol": -0.78}, "core's_part_of_a_in_HSE06_MHz": 2.82, "axial_b_MHz": {"HSE06": -3.21, "DD-PBE0": -3.22, "r²SCAN": -3.02, "PBEsol": -3.28}, "principal_values_in_HSE06_MHz": [-7.63, 5.18, -1.17], "quadrupole_coupling_eQVzz/h_MHz": {"HSE06": -2.33, "DD-PBE0": -2.33, "r²SCAN": -2.36, "PBEsol": -2.37}, "η_in_HSE06": 0.53}, {"nucleus": "⁹¹Zr", "count": 1, "place_Å": "-2.45 0.38 -2.00", "from_the_nearest_atom_with_the_most_spin_Å": 3.18, "neighbours": "7 O at 2.05 to 2.27 Å", "spin_on_each_atom": {"HSE06": 0.002, "DD-PBE0": 0.002, "r²SCAN": 0.002, "PBEsol": 0.004}, "spin_in_its_sphere_in_HSE06": {"s": 0.002}, "isotropic_a_MHz": {"HSE06": -6.44, "DD-PBE0": -6.67, "r²SCAN": -6.51, "PBEsol": -8.83}, "axial_b_MHz": {"HSE06": -0.4, "DD-PBE0": -0.41, "r²SCAN": -0.42, "PBEsol": -0.52}, "principal_values_in_HSE06_MHz": [-7.25, -6.36, -5.73], "axis_of_b_in_HSE06": "0.81 -0.11 0.58", "quadrupole_coupling_eQVzz/h_MHz": {"HSE06": -19.7, "DD-PBE0": -19.6, "r²SCAN": -19.2, "PBEsol": -18.8}, "η_in_HSE06": 0.39}, {"nucleus": "¹⁷O", "count": 1, "place_Å": "-1.10 -1.53 0.94", "from_the_nearest_atom_with_the_most_spin_Å": 2.1, "neighbours": "2 Zr at 2.04 to 2.13 Å and 1 Tc at 2.10 Å", "spin_on_each_atom": {"HSE06": 0.034, "DD-PBE0": 0.035, "r²SCAN": 0.037, "PBEsol": 0.043}, "spin_in_its_sphere_in_HSE06": {"s": -0.001, "p": 0.009}, "isotropic_a_MHz": {"HSE06": 2.23, "DD-PBE0": 2.08, "r²SCAN": -0.34, "PBEsol": 2.01}, "core's_part_of_a_in_HSE06_MHz": 0.94, "axial_b_MHz": {"HSE06": -2.27, "DD-PBE0": -2.3, "r²SCAN": -2.32, "PBEsol": -2.54}, "principal_values_in_HSE06_MHz": [5.5, 3.49, -2.3], "axis_of_b_in_HSE06": "-0.06 0.52 0.85", "quadrupole_coupling_eQVzz/h_MHz": {"HSE06": -2.92, "DD-PBE0": -2.9, "r²SCAN": -2.82, "PBEsol": -2.9}, "η_in_HSE06": 0.29}, {"nucleus": "¹⁷O", "count": 1, "place_Å": "-1.71 1.07 -0.12", "from_the_nearest_atom_with_the_most_spin_Å": 2.02, "neighbours": "2 Zr at 2.00 to 2.13 Å and 1 Tc at 2.02 Å", "spin_on_each_atom": {"HSE06": 0.036, "DD-PBE0": 0.037, "r²SCAN": 0.04, "PBEsol": 0.046}, "spin_in_its_sphere_in_HSE06": {"p": 0.011}, "isotropic_a_MHz": {"HSE06": 0.2, "DD-PBE0": 0.09, "r²SCAN": -2.6, "PBEsol": -0.06}, "core's_part_of_a_in_HSE06_MHz": 1.14, "axial_b_MHz": {"HSE06": -2.83, "DD-PBE0": -2.85, "r²SCAN": -2.83, "PBEsol": -3.03}, "principal_values_in_HSE06_MHz": [-5.45, 3.91, 2.15], "axis_of_b_in_HSE06": "-0.32 0.25 0.91", "quadrupole_coupling_eQVzz/h_MHz": {"HSE06": -2.41, "DD-PBE0": -2.39, "r²SCAN": -2.32, "PBEsol": -2.37}, "η_in_HSE06": 0.64}, {"nucleus": "⁹¹Zr", "count": 1, "place_Å": "0.51 -2.26 -2.41", "from_the_nearest_atom_with_the_most_spin_Å": 3.34, "neighbours": "7 O at 2.06 to 2.28 Å", "spin_on_each_atom": {"HSE06": 0.005, "DD-PBE0": 0.005, "r²SCAN": 0.005, "PBEsol": 0.008}, "spin_in_its_sphere_in_HSE06": {"s": 0.002, "d": 0.004}, "isotropic_a_MHz": {"HSE06": -4.24, "DD-PBE0": -4.35, "r²SCAN": -4.34, "PBEsol": -5.54}, "axial_b_MHz": {"HSE06": -0.46, "DD-PBE0": -0.47, "r²SCAN": -0.48, "PBEsol": -0.6}, "principal_values_in_HSE06_MHz": [-5.15, -3.97, -3.6], "axis_of_b_in_HSE06": "-0.34 0.81 0.49", "quadrupole_coupling_eQVzz/h_MHz": {"HSE06": -27.8, "DD-PBE0": -27.7, "r²SCAN": -27.4, "PBEsol": -27.2}, "η_in_HSE06": 0.03}], "agreement_between_methods": {"about": "Each is against HSE06. The overlap is 1 − Σ|s − s′|/Σ(|s| + |s′|) over all atoms, and is 1 where their spins are the same. The counts and the mean are over the shells above that have a principal value of 5 MHz or more in HSE06, and the mean is of the changes' sizes, in the principal value whose axis lies nearest to that of HSE06's largest. DD-PBE0 has nearly HSE06's share of exact exchange in this host, so their agreement is little test.", "DD-PBE0": {"overlap_of_the_atoms'_spins": 0.99, "shells_with_the_same_sign_of_a": "8 of 8", "same_strongest_shell": true, "mean_change_in_the_largest_principal_value_percent": 2}, "r²SCAN": {"overlap_of_the_atoms'_spins": 0.99, "shells_with_the_same_sign_of_a": "6 of 8", "same_strongest_shell": true, "mean_change_in_the_largest_principal_value_percent": 22}, "PBEsol": {"overlap_of_the_atoms'_spins": 0.96, "shells_with_the_same_sign_of_a": "7 of 8", "same_strongest_shell": true, "mean_change_in_the_largest_principal_value_percent": 15}}, "host_crystal": {"space_group": "P2_1/c", "primitive_cell_Å": ["5.1534 0.0000 -0.0098", "0.0000 5.2249 0.0000", "-0.8617 0.0000 5.2606"], "supercell_matrix": [[-1, -2, -1], [1, -2, 1], [-2, 1, 1]], "nearest_image_Å": 12.5}, "run_times": ["a rough start in PBEsol or PBEsol+U, an HSE06 relaxation, and the couplings in HSE06 and then in the three other methods, in VASP (144 atoms): 10,837 s on 16 vCPUs (AMD EPYC)."]}